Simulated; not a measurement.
{"formula": "HgP2", "space_group": "P4_32_12", "property": "point defect", "of": {"defect": "O on P's site", "site": ["P", "8b", 0.0181, 0.0192, 0.6257]}, "method": {"name": "DD-RSH-CAM supercell at one k-point, with the atoms held where r²SCAN left them after a search in PBEsol, and corrected for its size", "program": "VASP 6.6.1, with our DFT code for the band gap and the permittivities, and pydefect 0.10.1 for the correction", "known_error": "Seventeen donors' levels were 0.19 eV from measured ones on average, but the six deeper than 0.1 eV were 0.4 off and the worst 1.7."}, "notes": ["Charges from +1 to −1 were calculated, in a supercell of 96 atoms whose images lie 10.6 Å apart. There, at one mean-value k-point, away from Γ, VASP relaxed twelve defect structures with PBEsol, and then, with r²SCAN, the best at each charge that the defect held. A relaxation stops, often at its first step in the second functional, once it is predicted to gain under 4 meV more in the first or 8 meV in the second, and that gain is counted. One that runs out of steps may have up to 50 meV left. The size correction (after Kumagai and Oba) uses a static permittivity of 15.4 to 15.8 by axis. Of two sites it is on the one that is lowest at a charge of +1, by 0.43 eV in PBEsol. Its other charges were started only there, and on another site its levels may differ.", "VASP then ran DD-RSH-CAM on three of the defect's structures and on the perfect cell, with the atoms held. Those are the states that were stable in r²SCAN or might become so, and the hybrid hasn't tested any other charge. The valence-band top is the perfect cell's highest level, moved by r²SCAN's step from its k-point to the true top, and the gap of 1.8 eV is DD-RSH-CAM's by our DFT code. These values leave out spin–orbit coupling, which hardly changes the ground state's gap. DD-RSH-CAM's share of exact exchange falls from 100% at short range to 8% at long range, which is the inverse of the crystal's electronic permittivity, and is half way between at 0.4 Å.", "Only the nearest neighbours are listed, so longer bonds may be left out.", "The remaining notes are on the crystal's structure and ground state.", "The gap in r²SCAN is typically 20 to 30% too narrow, by our tests."], "caution": "Some of these results are doubtful; see the notes after them.", "structure": {"cell": {"a": 5.291, "c": 19.747}, "sites": [["Hg", "8b", 0.1294, 0.3486, 0.2047], ["P", "8b", 0.0181, 0.0192, 0.6257], ["P", "8b", 0.1892, 0.708, 0.4343]], "relaxed_in": "r²SCAN", "starting_structure": "a guess, made by putting other elements into another crystal's structure, and relaxing or resizing it with learned potentials"}, "values": {"host_band_gap_eV": 1.78, "stable_charges": [1, -1], "transition_levels": [{"charges": "+1/-1", "above_valence_band_eV": 1.05, "below_conduction_band_eV": 0.72}]}, "ground_state": {"method": "r²SCAN", "program": "our DFT code", "energy_above_hull_meV_per_atom": 0, "magnetic_order": "none"}, "notes_on_the_results": {"notes": ["As the Fermi level rises through the gap, the defect's charge goes from +1 to −1. (+1/−1) lies 1.05 eV above the valence-band top and 0.72 eV below the conduction-band bottom. It takes more than one electron at once (negative U), and there the charge 0 lies 0.13 eV higher.", "Counting from the valence-band top, the study from r²SCAN's energies, in HSE06's gap of 1.8 eV, has (+1/0) at 0.93 eV; (0/−1) at 0.94 eV. That puts (+1/0) 0.88 eV and (0/−1) 0.88 eV below HSE06's conduction-band bottom.", "At a charge of +1, it has 2 P at 1.68 to 1.72 Å, where P had 2 P at 2.17 to 2.21 Å and 2 Hg at 2.61 Å (of which 2 Hg are now 3.33 to 3.43 Å away), and lies 0.5 Å off the site. At a charge of −1, it has 1 P at 1.55 Å and 2 Hg at 2.66 to 2.72 Å, where P had 2 P at 2.17 to 2.21 Å and 2 Hg at 2.61 Å (of which 1 P is now 2.99 Å away), and lies 0.9 Å off the site.", "At a charge of 0, DD-RSH-CAM leaves a force of 1.1 eV/Å, net of any in the perfect cell, on an atom of a localised state that misses being stable by 0.13 eV, so that state might gain up to some tenths of an eV by relaxing.", "Another form of this crystal is 3 meV per atom lower, so this one may be unstable to a distortion that this supercell can't hold."]}, "run_times": {"this_property": ["Our DFT code, r²SCAN DFPT permittivity and Born charges with their ground state (24 atoms, 50 k-points, further k-points of its own for the field's response): 69 s on 16 vCPUs (AMD EPYC).", "Our DFT code, RPA@r²SCAN dielectric matrix at one q-point with its ground state (24 atoms, 4 k-points, 2,306 empty bands, 100 eV screening cutoff): 2.0 min on 16 vCPUs (AMD EPYC).", "Our DFT code, DD-RSH-CAM single point (24 atoms, 36 k-points): 3.6 min on 32 vCPUs (Intel Xeon).", "Our DFT code, DD-RSH-CAM's screened stand-in single point with band energies (24 atoms, 36 k-points, bands at 2 k-points): 3.6 min on 32 vCPUs (Intel Xeon).", "Our DFT code, r²SCAN single point (24 atoms, 18 k-points): 10 s on 4 vCPUs (AMD EPYC).", "Our DFT code, HSE06 single point with band energies (24 atoms, 36 k-points, bands at 2 k-points): 2.8 min on 32 vCPUs (Intel Xeon).", "Our DFT code, r²SCAN single point with band energies (24 atoms, 36 k-points, bands at 4 k-points): 19 s on 4 vCPUs (AMD EPYC).", "Our DFT code, r²SCAN DFPT Γ-point phonons, permittivity and Born charges with their ground state (24 atoms, 50 k-points, further k-points of its own for the field's response): 3.1 min on 16 vCPUs (AMD EPYC).", "pydefect, finite-size charge corrections, 13 runs: 2 to 4 s each on 4 vCPUs, summing to 34 s.", "Its runs, timed or not, include those on the perfect crystal, and the semilocal search for the defect's structures."]}}